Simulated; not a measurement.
{"formula": "Mg5Si2O8F2", "space_group": "P2_1/c", "property": "surface energy and band edges", "of": {"face": "(1 0 -2)", "termination": "F, with Mg at 0.13 Å beneath it as cut"}, "method": {"name": "r²SCAN on a slab, with HSE06 for the band edges that are marked so", "program": "dft", "known_error": "In our tests on ten faces, ionisation energies were on average 0.4 eV off in HSE06 and 0.8 in r²SCAN, and up to 1.1 and 1.7 too low (MgO), and seven faces' affinities 0.3 and 0.4 eV off on average, and up to 0.9 and 1.2; the surface energy is untested."}, "notes": ["The band edges are the crystal's own, and leave out the face's states in the gap.", "The cut parts a slightly buckled plane of atoms, and a face that ends in the whole plane can have very different values.", "The cut breaks 10.9 Mg–O (2.04 Å) and 5.4 Mg–F (1.99 Å) bonds per nm², for the two new faces together.", "The slab is bare and stoichiometric. A learned potential (PET-OMat) chose its cut and starting positions, from which r²SCAN relaxed it, with its middle held. A reconstruction may have been missed.", "The remaining notes are on the crystal's structure and ground state.", "The gap in r²SCAN is typically 20 to 30% too narrow, by our tests."], "caution": "Some of these results are doubtful; see the notes after them.", "structure": {"cell": {"a": 7.784, "b": 4.726, "c": 10.232, "beta": 109.22}, "sites": [["Mg", "2a", 0, 0, 0], ["Mg", "4e", 0.1983, 0.0077, 0.3282], ["Mg", "4e", 0.4202, 0.0077, 0.1128], ["Si", "4e", 0.2041, 0.5768, 0.1443], ["O", "4e", 0.026, 0.725, 0.1678], ["O", "4e", 0.2066, 0.2353, 0.1453], ["O", "4e", 0.2079, 0.7218, 0.9991], ["O", "4e", 0.3762, 0.731, 0.2604], ["F", "4e", 0.3944, 0.2235, 0.9399]], "relaxed_in": "r²SCAN", "starting_structure": "a measured one from the Crystallography Open Database", "slab": {"atoms": 170, "thickness_A": 24.2, "surface_cell": {"a": 4.73, "b": 15.56, "gamma": 90.0}}}, "values": {"surface_energy_J_per_m2": 1.3, "ionisation_energy_eV": 6.69, "electron_affinity_eV": 0.72, "ionisation_energy_hse06_eV": 7.51, "electron_affinity_hse06_eV": 0.49, "gap_at_face_eV": 4.93, "filled_surface_states_above_valence_top_eV": 0.28, "empty_surface_states_below_conduction_bottom_eV": 0.75, "tensile_surface_stress_averaged_over_directions_N_per_m": -0.3, "outer_atoms_move_out_from_slab_middle_A": {"F": 0.04}}, "ground_state": {"method": "r²SCAN", "program": "dft", "energy_above_hull_meV_per_atom": 0, "magnetic_order": "none"}, "notes_on_the_results": {"notes": ["The lowest of the face's empty states lies only 1.48 eV under the vacuum level, and so may reach well outside the face.", "Another cut of this face gives 1.29 J/m²."]}, "run_times": {"this_property": ["The learned potential PET-OMat, first guess at the structure, which DFT may not use (34 atoms): 10 s on 4 vCPUs (AMD EPYC).", "The learned potential PET-OMat, screening and relaxations of candidate slabs, 4 runs: from 2.2 min (at most 128 atoms, 1 face) to 11 min (at most 128 atoms, 12 faces) on 16 vCPUs (AMD EPYC), summing to 21 min.", "r²SCAN relaxation in a fixed cell, 2 runs (102 atoms, 8 k-points, cell with vacuum): 83 s (5 steps) and 2.0 min (6 steps) on 16 vCPUs.", "r²SCAN relaxation in a fixed cell (68 atoms, 8 k-points, cell with vacuum, 5 steps): 4 s on one H100 GPU.", "r²SCAN single point, 3 runs: from 15 s (34 atoms, 40 k-points) to 3.0 min (68 atoms, 10 k-points, cell with vacuum) on 4 vCPUs, summing to 5.8 min.", "r²SCAN single point (34 atoms, 50 k-points): 5 s on 16 vCPUs (AMD EPYC).", "r²SCAN single point (102 atoms, 10 k-points, cell with vacuum): 4 s on one H100 GPU.", "r²SCAN relaxation in a fixed cell, 5 runs (cell with vacuum): from 38 s (68 atoms, 12 k-points, 6 steps) to 1.8 min (170 atoms, 8 k-points, 5 steps) on 16 vCPUs, summing to 5.8 min.", "r²SCAN single point, 10 runs: from 7 s (34 atoms, 45 k-points) to 98 s (170 atoms, 10 k-points, cell with vacuum) on 16 vCPUs (AMD EPYC), summing to 5.5 min.", "r²SCAN single point with band energies, 4 runs (cell with vacuum): from 55 s (102 atoms, 10 k-points, bands at 18 k-points) to 2.6 min (170 atoms, 10 k-points, bands at 18 k-points) on 16 vCPUs (AMD EPYC), summing to 7.7 min.", "r²SCAN single point with band energies, 2 runs (34 atoms, bands at 1 k-point): 11 s (18 k-points) and 15 s (30 k-points) on 4 vCPUs (AMD EPYC).", "HSE06 single point (34 atoms, 18 k-points): 20 s on 16 vCPUs (Intel Xeon).", "HSE06 single point, 4 runs (cell with vacuum): from 78 s (68 atoms, 6 k-points) to 2.0 min (102 atoms, 3 k-points) on 16 vCPUs (AMD EPYC), summing to 6.8 min.", "Together these used 14 vCPU-hours and 8 s of an H100.", "These runs were for 4 cuts of its faces together."]}}